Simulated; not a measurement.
{"formula": "CsLiPuBr6", "space_group": "P-31c", "property": "orbital make-up of the electronic states", "method": {"name": "r²SCAN+U (U = 1 eV on Pu), with Löwdin's projections of the states", "program": "dft", "known_error": "We haven't tested it with a U on an f shell, and without a U another choice of orbitals often changes a share by 10 to 60% of itself, and typically moves a centre by 0.1 eV, or by 0.3 for an early metal's d and 0.7 for a metal's p."}, "notes": ["The DFT code projects the states on free atoms' orbitals, made orthogonal by Löwdin's method, and our own script averages over energy, so counts and shares are approximate.", "A shell's centre is the mean energy of the middle 80% of its filled states, over all its element's atoms, and its marks are the means around their 10% and 90% points. Its count includes its share of the bonds, so a formally empty shell has one too.", "Energies are from the valence-band top, and states are counted down to −12 eV, or −17 for Cs 5p, Pu 6d and Br 4p. A shell may have gaps between its marks, so its centre is a mean and needn't be a level. Weight in a distant band can pull a mark far out, and the centre too.", "The U lowers the filled states of the shell that it acts on and raises the empty ones, so these figures depend on its size.", "In reality the 5f states of Pu are much changed by spin–orbit coupling and by correlation, which are left out, so their figures are only a rough guide.", "The shares of the highest filled and the lowest empty state are means over any states that are degenerate with them. Those within 0.3 eV can differ, since a flatter band nearby can outweigh that state.", "The rest of the states lies in shells that aren't named, such as most elements' outer s, or in no orbital, as between the atoms. Most metals' empty p shells aren't projected on, so their neighbours' counts and shares take in part of that weight.", "The empty d shell of Cs isn't projected on, so the other atoms' shares take in part of that weight.", "The d shell of Pu is wide enough to take in part of the neighbours' states, so its weight in the filled states can be too high.", "These states are calculated without spin–orbit coupling, which would split Br 4p and Cs 5p.", "The remaining notes are on the crystal's structure and ground state.", "r²SCAN+U can choose the wrong magnetic order, or give one to a crystal that really has none."], "caution": "The crystal's structure or ground state is in some doubt; see the notes after the results.", "values": {"filled_shells": {"Cs 5p": {"electrons_per_atom": 6.0, "centre_eV": -6.49, "lower_mark_eV": -6.5, "upper_mark_eV": -6.5}, "Pu 6d": {"electrons_per_atom": 2.3, "centre_eV": null, "lower_mark_eV": null, "upper_mark_eV": -1.1}, "Pu 5f": {"electrons_per_atom": 4.9, "centre_eV": -1.56, "lower_mark_eV": -2.1, "upper_mark_eV": -0.2}, "Br 4p": {"electrons_per_atom": 5.4, "centre_eV": -1.0, "lower_mark_eV": -2.1, "upper_mark_eV": -0.1}}, "shares_within_0.3_eV_of_the_valence_band_top_percent": {"Br 4p": 91, "Pu 5f": 8, "the rest": 1}, "shares_within_0.3_eV_of_the_conduction_band_bottom_percent": {"Pu 5f": 81, "Br 4p": 17, "the rest": 2}, "shares_of_the_highest_filled_state_percent": {"Br 4p": 82, "Pu 5f": 16, "the rest": 1}, "shares_of_the_lowest_empty_state_percent": {"Pu 5f": 92, "Br 4p": 7, "the rest": 2}, "other_spins_edge_below_the_valence_band_top_eV": 0.06, "other_spins_edge_above_the_conduction_band_bottom_eV": 1.19, "top_and_bottom_have_opposite_spins": false}, "structure": {"cell": {"a": 7.049, "c": 16.799}, "sites": [["Cs", "2b", 0, 0, 0], ["Li", "2c", "1/3", "2/3", 0.25], ["Pu", "2d", "2/3", "1/3", 0.25], ["Br", "12i", 0.0012, 0.3655, 0.6531]], "relaxed_in": "r²SCAN+U (U = 1 eV on Pu)", "starting_structure": "a calculated one from the Alexandria database"}, "ground_state": {"method": "r²SCAN+U", "program": "dft", "energy_above_hull_meV_per_atom": 33, "magnetic_order": "ferromagnetic", "kind_of_order_is_decided_in_this_method": false}, "notes_on_the_results": {"notes": ["Part of Pu 6d lies far down, among the s bands, which pull its lower mark down to −13.3 eV, and can pull its centre too, which comes out at −3.81 eV, so neither is given as a value.", "The highest energy at which Cs 5p holds most of the states is −6.42 eV, and the next band begins 3.90 eV above that.", "The remaining notes are on the crystal's structure and ground state.", "The ground state's moments on plutonium are the spins alone, without the orbital moments that spin–orbit coupling brings. The real moments on plutonium, and their order, may be quite different, or they may vanish.", "The magnetic order is undecided, since the lowest states are too close to rank with confidence. The spins lie 7.0 Å or more apart and hardly couple, so they would be paramagnetic at all but the lowest temperatures.", "The electrons with a U may settle in several states, and this is the lowest that a search found in this cell."]}, "run_times": {"this_property": ["r²SCAN+U single point with density of states (18 atoms, 48 k-points, 324-point k-mesh for the density of states, spin-polarised): 1.8 min on 16 vCPUs (Intel Xeon)."]}}